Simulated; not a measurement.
{"formula": "Tm3B5O12", "space_group": "Pmna", "property": "point defect", "of": {"defect": "Be on B's site", "site": ["B", "8i", 0.2019, 0.4678, 0.1509]}, "method": {"name": "r²SCAN supercell at one k-point, searched from several starting structures in PBEsol, corrected for its size, and set against HSE06's band edges", "program": "VASP 6.6.1, with our DFT code for the band edges and the permittivity, and pydefect 0.10.1 for the correction", "known_error": "Twenty-four acceptors' levels were 0.26 eV from measured ones on average, and mostly too deep, and localised holes were up to 0.8 eV too deep; formation energies were 0.5 eV off for Schottky and Frenkel pairs, nearly all in halides, and a like calculation of neutral oxygen vacancies was 0.8 eV off."}, "notes": ["Aligned by the mean electrostatic potential, HSE06's valence-band top lies 0.82 eV below r²SCAN's, and its conduction-band bottom 0.38 eV above r²SCAN's, whose gap is 5.97 eV with the supercell's settings. The 4f electrons of Tm are held in the core, so any band edge, level or trapping that they would bring is left out. Unless it is said below, a deep level stays put while those edges move, so its depth changes by that edge's shift.", "The remaining notes are on the crystal's structure and ground state.", "The measured crystal that matches it was made under high pressure, and may be only metastable at normal pressure.", "Tm is calculated as trivalent, with its 4f electrons held in the core, so their moment and levels are left out. Its PAW file is pslibrary's, regenerated with an added f projector that was set by agreement with VASP.", "The gap in r²SCAN is usually too narrow, but the 4f levels that are left out, above all Pr's and Tb's, can really lie inside a wide gap, and make the real one narrower still."], "caution": "Some of these results are doubtful; see the notes after them.", "structure": {"cell": {"a": 12.738, "b": 4.569, "c": 12.42}, "sites": [["Tm", "4e", 0.1323, 0, 0], ["Tm", "8i", 0.1354, -0.0019, 0.3065], ["B", "4f", 0.3384, 0.5, 0], ["B", "4h", 0, 0.4567, 0.6263], ["B", "4h", 0, 0.4626, 0.8506], ["B", "8i", 0.2019, 0.4678, 0.1509], ["O", "4g", 0.25, 0.3402, 0.25], ["O", "4h", 0, 0.2417, 0.9301], ["O", "4h", 0, 0.2399, 0.3602], ["O", "4h", 0, 0.3034, 0.7386], ["O", "8i", 0.095, 0.3392, 0.1452], ["O", "8i", 0.0959, 0.3346, 0.5743], ["O", "8i", 0.2042, 0.2212, 0.8483], ["O", "8i", 0.2332, 0.3085, 0.4356]], "relaxed_in": "r²SCAN", "starting_structure": "a measured one from the Crystallography Open Database"}, "values": {"host_band_gap_eV": 7.17, "stable_charges": [0, -1], "further_charges_may_be_stable": true, "transition_levels": [{"charges": "0/-1", "above_valence_band_eV": 1.5, "below_conduction_band_eV": 5.67, "kind": "hole localised at the defect"}], "formation_energy_with_fermi_level_at_valence_band_top_eV": {"0": 1.39, "-1": 2.89}, "formation_energy_with_fermi_level_in_mid_gap_eV": -0.69, "growth_for_these_energies": {"favours_the_defect": "most", "chemical_potentials_from_elements_at_0_K_eV": {"Be": -4.86, "B": -4.84}, "in_equilibrium_with": ["the phases into which the crystal would decompose, in its place", "O₂ gas at 1000 K and 1 bar", "solid TmBO₃ (structure by analogy)", "solid BeB₂O₄ from our own calculations"]}, "unpaired_electrons": {"0": 1, "-1": 0}, "capture_of_a_carrier": {"charge_before": 0, "captures": "electron", "zero_phonon_line_eV": 5.67, "relaxation_energy_eV": 1.3, "mean_phonon_energy_meV": 84, "huang_rhys_factor": 15.5, "classical_barrier_to_nonradiative_capture_eV": 3.68, "emission_peak_if_radiative_eV": 4.37, "emission_width_at_300_K_eV": 0.81}}, "ground_state": {"method": "r²SCAN", "program": "our DFT code", "energy_above_hull_meV_per_atom": 5, "magnetic_order_without_4f_moments": "none"}, "notes_on_the_results": {"notes": ["Charges from +1 to −1 were calculated, in a supercell of 160 atoms whose images lie 9.1 Å apart. There, at one mean-value k-point, away from Γ, VASP relaxed nine defect structures with PBEsol, and then, with r²SCAN, the best at each charge that the defect held. A relaxation stops, often at its first step in the second functional, once it is predicted to gain under 4 meV more in the first or 8 meV in the second, and that gain is counted. One that runs out of steps may have up to 50 meV left. The size correction (after Kumagai and Oba) uses a static permittivity of 9.5 to 9.9 by axis. Of three sites it is on the one that is lowest at a charge of −1, by 0.10 and 0.26 eV in PBEsol. Its other charges were started only there, and on another site its levels may differ. Of the four sites that B has, only three were calculated.", "At the level (0/−1) the hole is localised on a single O (one with 1 B and 2 Tm neighbours). Its energy is taken from the orbital that it empties, in the distorted cell with that orbital filled, since r²SCAN would spread it out, and moves with the valence-band top from r²SCAN to HSE06. It isn't known whether the defect can turn positive, since no starting structure put a second hole into the first one's distortion.", "At a charge of −1, it has 4 O at 1.56 to 1.68 Å, where B had 4 O at 1.42 to 1.54 Å. At a charge of 0 the defect has the localised hole. 72% of its orbital is on one O, with 11% on another O nearby. The first O's bond to B, of 1.43 Å, lengthens by 0.08 Å, and its 2 bonds to Tm, of 2.18 to 2.21 Å, lengthen by 0.17 Å.", "These energies put the crystal 5 meV per atom above its competing phases of other formulas, which is within the functional's error, so it is taken as level with them, which narrows the chemical potentials' range or fixes them.", "At a charge of 0 the defect can capture an electron from the conduction-band bottom, which frees 5.67 eV. The atoms then move, by 2.4 amu^½ Å in mass-weighted distance, and give 1.30 eV to phonons, so the emission peaks at 4.37 eV. Of that relaxation, 0.30 eV is the correction for the cell's size, mostly for the ions' polarisation beyond it. The motion and its forces are only those within the cell. By the forces that set off that motion, the phonons' mean energy is 84 meV, and so the Huang–Rhys factor is 15. That makes the band 0.78 eV wide at half its height in the cold, and 0.81 eV at 300 K. The two states' parabolas cross 3.7 eV up, which is the classical barrier to capture without light. Any error in HSE06's gap passes into these energies. Stiff modes rule the phonons' mean energy, so the Huang–Rhys factor is a lower bound. The electron is taken from its band's edge, though by this method it first traps itself in this crystal, by 0.36 eV, which would lower the zero-phonon line by as much. In our tests in GaN, this method's emission peaks were 0.15 to 0.9 eV too low.", "By this method a hole also traps itself in the perfect crystal, by 1.05 eV, so no more than the rest of its depth binds it to the defect.", "With the Fermi level at the valence-band top, the formation energy is 3.13 eV at a charge of +1. By these runs that charge is never stable, and in a larger cell the defect may not keep it.", "O₂ is taken as no richer than at 1000 K and 1 bar, and all else is at 0 K. With the Fermi level less than 4.28 eV below the conduction-band bottom its energy is below zero, so it would form until it had pushed the Fermi level back.", "Only the nearest neighbours are listed, so longer bonds may be left out. HSE06 often makes so wide a gap too narrow, by a few tenths of an eV or, in the widest, by over 2 eV, so levels may lie further from one edge or both than is given, and one just inside the true gap may be missed. The edges' error also passes into the formation energies of charged states, and of those with a shallow or localised carrier."]}, "run_times": {"this_property": ["Our DFT code, r²SCAN single point (80 atoms, 12 k-points): 53 s on 16 vCPUs (Intel Xeon).", "Our DFT code, HSE06 single point with band energies (80 atoms, 8 k-points, bands at 2 k-points): 10 min on 32 vCPUs (Intel Xeon).", "Our DFT code, r²SCAN single point with band energies (80 atoms, 32 k-points, bands at 4 k-points): 40 s on 16 vCPUs (Intel Xeon).", "Our DFT code, r²SCAN DFPT Γ-point phonons, permittivity and Born charges with their ground state (80 atoms, 12 k-points): 76 min on 16 vCPUs (Intel Xeon).", "pydefect, finite-size charge corrections, 17 runs: 2 to 11 s each on 4 vCPUs, summing to 75 s.", "Its runs, timed or not, include those on the perfect crystal, and any on an element, but not those behind its hull of competing phases."]}}